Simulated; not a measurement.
{"formula": "Ga3O3N", "space_group": "R-3m", "property": "Bader charges", "method": {"name": "r²SCAN, with Bader's analysis of the density", "program": "our DFT code", "known_error": "In our tests on over 100 crystals, our DFT code's and VASP's mean charges of an element differed by 0.01 e in the median, and by about 0.3 e at most, in perchlorates, where our DFT code's match a calculation with all the electrons."}, "notes": ["Sites are numbered by element in the order of the structure's list, and are given only where an element's atoms differ by 0.05 e or more.", "A Bader charge is not an oxidation state: in a salt it's usually smaller, and in an alloy it also counts how the atoms share the space.", "Our own script averages the atoms' charges, and gives any maximum of the density on a bond between two like atoms of a non-metal or metalloid to those atoms.", "The remaining notes are on the crystal's structure and ground state.", "The gap in r²SCAN is typically 20 to 30% too narrow, by our tests."], "caution": "The crystal's structure or ground state is in some doubt; see the notes after the results.", "values": {"mean_charges_e": {"Ga": 1.89, "O": -1.35, "N": -1.62}, "charges_of_unlike_sites_e": {"Ga1": 1.99, "Ga2": 1.85, "Ga3": 1.88}, "mean_basin_volumes_Å3": {"Ga": 7.8, "O": 12.0, "N": 12.3}}, "structure": {"cell": {"a": 5.841, "c": 14.555}, "sites": [["Ga", "3a", 0, 0, 0], ["Ga", "6c", 0, 0, 0.3631], ["Ga", "9d", 0.5, 0, 0.5], ["O", "18h", 0.1596, 0.8404, 0.0805], ["N", "6c", 0, 0, 0.2329]], "relaxed_in": "r²SCAN", "starting_structure": "a calculated one from the Materials Project"}, "ground_state": {"method": "r²SCAN", "program": "our DFT code", "energy_above_hull_meV_per_atom": 49, "magnetic_order": "none"}, "notes_on_the_results": {"notes": ["The remaining notes are on the crystal's structure and ground state.", "Learned potentials relaxed some other structures of this formula and put them higher, and DFT didn't calculate them, so one may still be lower."]}, "run_times": {"this_property": ["Our DFT code, r²SCAN single point with Bader charges (14 atoms, 320 k-points): 23 s on 4 vCPUs (Intel Xeon)."]}}